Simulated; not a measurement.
{"formula": "C18H34Ge4S2", "space_group": "P-1", "property": "Bader charges", "method": {"name": "r²SCAN+rVV10, with Bader's analysis of the density", "program": "our DFT code", "known_error": "In our tests on over 100 crystals, our DFT code's and VASP's mean charges of an element differed by 0.01 e in the median, and by about 0.3 e at most, in perchlorates, where our DFT code's match a calculation with all the electrons."}, "notes": ["Sites are numbered by element in the order of the structure's list, and are given only where an element's atoms differ by 0.05 e or more.", "A Bader charge is not an oxidation state: in a salt it's usually smaller, and in an alloy it also counts how the atoms share the space.", "Our own script averages the atoms' charges, and gives any maximum of the density on a bond between two like atoms of a non-metal or metalloid to those atoms.", "The remaining notes are on the crystal's structure and ground state.", "In a crystal of molecules, the gap in r²SCAN+rVV10 was typically 35 to 45% narrower than by G₀W₀ in our tests."], "values": {"mean_charges_e": {"Ge": 1.17, "C": -0.34, "H": 0.03, "S": 0.2}, "charges_of_unlike_sites_e": {"C1": -0.44, "C2": -0.21, "C3": -0.44, "C4": -0.57, "C5": -0.02, "C6": -0.44, "C7": -0.44, "C8": -0.02, "C9": -0.44, "H1": 0.03, "H2": 0.02, "H3": 0.02, "H4": 0.03, "H5": 0.02, "H6": 0.01, "H7": 0.02, "H8": 0.02, "H9": 0.04, "H10": 0.03, "H11": 0.03, "H12": 0.07, "H13": 0.03, "H14": 0.03, "H15": 0.06, "H16": 0.02, "H17": 0.01}, "mean_basin_volumes_Å3": {"Ge": 15.3, "C": 12.7, "H": 7.6, "S": 27.6}}, "structure": {"cell": {"a": 6.633, "b": 8.369, "c": 12.243, "alpha": 92.22, "beta": 95.35, "gamma": 111.97}, "sites": [["Ge", "2i", 0.2074, 0.4632, 0.2443], ["Ge", "2i", 0.2599, 0.7429, 0.3306], ["C", "2i", 0.0497, 0.7333, 0.4348], ["C", "2i", 0.0692, 0.9822, 0.0424], ["C", "2i", 0.1058, 0.6724, 0.793], ["C", "2i", 0.2134, 0.8714, 0.2082], ["C", "2i", 0.2946, 0.0405, 0.0583], ["C", "2i", 0.3375, 0.3348, 0.3383], ["C", "2i", 0.3409, 0.5053, 0.1073], ["C", "2i", 0.3742, 0.9769, 0.1508], ["C", "2i", 0.439, 0.1206, 0.6067], ["H", "2i", 0.0598, 0.8629, 0.4599], ["H", "2i", 0.1164, 0.3429, 0.6032], ["H", "2i", 0.083, 0.6723, 0.5078], ["H", "2i", 0.1254, 0.7812, 0.851], ["H", "2i", 0.1889, 0.5951, 0.8322], ["H", "2i", 0.1839, 0.7223, 0.7202], ["H", "2i", 0.2669, 0.5769, 0.0556], ["H", "2i", 0.2605, 0.3123, 0.4142], ["H", "2i", 0.3123, 0.2104, 0.2959], ["H", "2i", 0.3245, 0.1286, 0.6631], ["H", "2i", 0.3141, 0.3822, 0.063], ["H", "2i", 0.3989, 0.1265, 0.0048], ["H", "2i", 0.4001, 0.1669, 0.5286], ["H", "2i", 0.419, -0.0143, 0.5929], ["H", "2i", 0.4534, 0.9912, 0.8246], ["H", "2i", 0.4833, 0.4205, 0.8769], ["H", "2i", 0.487, 0.5929, 0.6409], ["S", "2i", 0.0392, 0.1502, 0.8546]], "relaxed_in": "r²SCAN+rVV10", "starting_structure": "a measured one from the Crystallography Open Database"}, "ground_state": {"method": "r²SCAN+rVV10", "program": "our DFT code", "energy_above_hull_meV_per_atom": 136, "magnetic_order": "none"}, "notes_on_the_results": {"notes": ["The basins leave out 4% of the cell, where the density is under 0.001 electrons per bohr³.", "The remaining notes are on the crystal's structure and ground state.", "Its volume ends 5% smaller than in the measured structure from which it began. The calculation leaves out thermal and zero-point expansion."]}, "run_times": {"this_property": ["Our DFT code, r²SCAN+rVV10 single point with Bader charges (58 atoms, 80 k-points): 34 s on 16 vCPUs (AMD EPYC)."]}}